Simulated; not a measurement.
{"formula": "Sr4As2O", "space_group": "P2_1/m", "property": "refractive index and optical absorption", "method": {"name": "r²SCAN+rVV10 by independent particles, moved to HSE06's gap, without excitons, local fields, phonons or spin–orbit coupling", "program": "dft", "known_error": "In our tests on 54 crystals with direct gaps over 1.2 eV, it missed the refractive index measured below the gap by 3% on average, while Abbe numbers were about a quarter too high, and absorption near the edge was often only half the measured."}, "caution": "Some of these results are doubtful; see the notes after them.", "values": {"refractive_index_at_long_wavelengths": 2.72, "electronic_permittivity": 7.38, "refractive_index_at_589_nm": 3.16, "refractive_index_at_589_nm_by_polarisation": {"along b": 3.04, "at 5° from c": 3.06, "nearly perpendicular to the bc plane": 3.38}, "birefringence_at_long_wavelengths": 0.234, "birefringence_at_589_nm": 0.347, "abbe_number": null, "onset_of_direct_absorption_at_1_per_μm_eV": 1.33, "onset_above_band_gap_eV": 0.48, "onset_of_direct_absorption_at_10_per_μm_eV": 1.96, "direct_absorption_at_589_nm_per_μm": 12, "efficiency_of_an_ideal_solar_cell_0.5_μm_thick_by_direct_absorption_percent": 21.2}, "structure": {"cell": {"a": 6.98, "b": 6.943, "c": 8.995, "beta": 109.18}, "sites": [["Sr", "2e", 0.0534, 0.25, 0.3577], ["Sr", "2e", 0.0821, 0.25, 0.9264], ["Sr", "4f", 0.4889, 0.0072, 0.2549], ["As", "2e", 0.7042, 0.25, 0.0459], ["As", "2e", 0.7705, 0.25, 0.5693], ["O", "2e", 0.2563, 0.25, 0.1972]], "relaxed_in": "r²SCAN+rVV10", "starting_structure": "a calculated one from the Alexandria database"}, "ground_state": {"method": "r²SCAN+rVV10", "program": "dft", "energy_above_hull_meV_per_atom": 124, "magnetic_order": "none"}, "notes_on_the_results": {"notes": ["Every transition is moved up by 0.21 eV, which makes the least direct gap 0.85 eV, as in HSE06. That is also its band gap.", "The transition across r²SCAN+rVV10's least direct gap, at Γ, is weak: its Kane energy 2|p|²/m is 0.61 eV, as a mean over polarisations. The first transition at that point whose mean Kane energy is 1 eV or more lies 0.49 eV higher.", "Direct absorption that is under 1 per μm, but can still matter in a thick piece, begins at the least direct gap of 0.85 eV.", "Some polarisation reaches 1 per μm at 0.93 eV, and at 1.78 eV all of them do, a spread of 0.85 eV. The first polarisation lies at 29° from c and the last at 3° from c, 26° apart.", "Up to 8 eV, the mean ε₂, smoothed by 0.1 eV, has peaks of 6.3 at 2.6 eV and 10 at 3.8 eV.", "Light of 589 nm lies above the direct gap, so the index there is the real part of a complex one, which we haven't tested and which can change fast with the wavelength. The mean index rises by 0.0455 from 656 to 486 nm, for an Abbe number of 47.5, which doesn't count, since the crystal absorbs at or near those wavelengths.", "Sunlight (AM1.5G) offers 52.3 mA/cm² above the band gap of 0.85 eV, of which a film 500 nm thick on a mirror, with no reflection at its front, absorbs 41.0. With only the radiative loss of a perfect absorber with that gap, a film's efficiency would be 21.2%.", "The onsets share the error of HSE06's gap. In our tests on 27 semiconductors to which it gave under 1 eV, HSE06 missed the measured gap by 0.2 eV on average.", "The remaining notes are on the crystal's structure and ground state.", "The crystal lies 124 meV per atom above another structure of this formula, one from the Materials Project in space group I4/mmm.", "At its size, the gap in r²SCAN+rVV10 is typically 20 to 40% too narrow, by our tests, and can be under half the real one."]}, "run_times": {"this_property": ["HSE06 single point with band energies (14 atoms, 36 k-points, bands at 2 k-points): 18 s on 32 vCPUs (AMD EPYC).", "r²SCAN+rVV10 single point with independent-particle optics (14 atoms, 80 k-points, 189 bands, k·p interpolation between the k-points): 39 s on 16 vCPUs (AMD EPYC).", "r²SCAN+rVV10 single point with independent-particle optics (14 atoms, 80 k-points, 1 k-point for the optics, 63 empty bands): 18 s on 16 vCPUs (AMD EPYC).", "Together these used 25 vCPU-minutes."]}}